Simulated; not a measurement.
{"formula": "CsSmMgTe3", "space_group": "Cmcm", "property": "relaxed structure and formation energy", "method": {"name": "r²SCAN+rVV10", "program": "our DFT code"}, "notes": ["A learned potential took the relaxation's first steps, and DFT finished it. No distortion of lower symmetry was looked for, except any that an order of spins or orbitals brings, so the crystal may be unstable against one.", "The values with spin–orbit coupling rest on a further run, with no atom moved. All the others leave it out. In our tests on six compounds, our DFT code and VASP differed by 0.01 eV per atom on average in the coupling's effect on the formation energy.", "The hull is built from a list of measured and predicted phases of these elements, in the same method. Most of those were relaxed by a learned potential and then loosely by DFT, which in a few left the potential's cell as it was.", "A label such as Te1 counts that element's sites, in the structure's order.", "The formation energy is relative to bcc Cs, rhombohedral Sm, hcp Mg and trigonal Te.", "Sm is calculated as trivalent, with its 4f electrons held in the core, so their moment and levels are left out. Its PAW file is pslibrary's, regenerated with an added f projector that was set by agreement with VASP.", "Holding 4f in the core leaves false steps in formation energy from one lanthanide to the next. The energy above the hull mostly cancels these steps. A frozen 4f shell overstates the lanthanides' contraction. In our r²SCAN tests against measured cells, insulators' volumes were typically 2% too large with Pr or Nd and 1 to 2% too small with Dy to Tm, against 0.5% too large with Y, La or Lu. Sm's empty 4f level may really lie below the conduction band, and narrow the gap.", "The gap in r²SCAN+rVV10 is typically 20 to 30% too narrow, by our tests.", "With spin–orbit coupling a gap in r²SCAN+rVV10 is usually too narrow, so it needn't be nearer the real one than the gap without.", "Its values with spin–orbit coupling are our DFT code's without it, plus the changes that VASP finds in r²SCAN, since our DFT code can't add it with our PAW files that hold 4f electrons in the core."], "structure": {"cell": {"a": 4.556, "b": 16.683, "c": 11.975}, "sites": [["Cs", "4c", 0, 0.2562, 0.25], ["Sm", "4a", 0, 0, 0], ["Mg", "4c", 0, 0.5397, 0.25], ["Te", "4c", 0, 0.9397, 0.25], ["Te", "8f", 0, 0.3747, 0.5531]], "relaxed_in": "r²SCAN+rVV10", "before_relaxation": {"source": "a calculated one from the Alexandria database", "space_group": "Cmcm", "cell": {"a": 4.6, "b": 17.305, "c": 12.082}, "sites": [["Cs", "4c", 0, 0.2534, 0.25], ["Sm", "4a", 0, 0, 0], ["Mg", "4c", 0, 0.5353, 0.25], ["Te", "4c", 0, 0.938, 0.25], ["Te", "8f", 0, 0.3795, 0.5551]]}}, "values": {"formation_energy_eV_per_atom": -1.475, "energy_above_hull_meV_per_atom": 0, "band_gap_eV": 1.92, "gap_is_direct": false, "least_direct_gap_eV": 2.05, "density_g_per_cm3": 5.04, "volume_Å3_per_atom": 37.92, "magnetic_order_without_4f_moments": "none", "formation_energy_with_spin_orbit_eV_per_atom": -1.461, "band_gap_with_spin_orbit_eV": 1.68, "least_direct_gap_with_spin_orbit_eV": 1.8, "dimensions_of_bonding": 3, "is_polar": false, "nearest_neighbours_Å": {"Mg–Te": 2.76, "Sm–Te": 3.16, "Cs–Te": 3.82}, "neighbours": {"Cs": "8 Te (2 at 3.82, 4 at 3.94 and 2 at 4.13 Å)", "Sm": "6 Te at 3.16 Å [SmTe₆ octahedron]", "Mg": "4 Te (2 at 2.76 and 2 at 2.82 Å) [MgTe₄ tetrahedron, angles 108 to 118°]", "Te1": "2 Mg at 2.82 Å (108° apart), 2 Sm at 3.16 Å and 2 Cs at 3.82 Å", "Te2": "1 Mg at 2.76 Å, 2 Sm at 3.16 Å and 3 Cs (2 at 3.94 and 1 at 4.13 Å)"}, "shortest_distances_of_other_pairs_Å": {"Sm–Mg": 3.82}, "lowest_mixture_of_other_formulas": [{"formula": "Cs2Mg3Te4", "space_group": "Ibam", "share_of_atoms": 0.5, "formation_energy_eV_per_atom": -1.228, "structure_is_from": "OQMD"}, {"formula": "Sm2Te3", "space_group": "Pnma", "share_of_atoms": 0.278, "formation_energy_eV_per_atom": -1.72, "structure_is_from": "the Materials Project"}, {"formula": "CsSmTe2", "space_group": "R-3m", "share_of_atoms": 0.222, "formation_energy_eV_per_atom": -1.682, "structure_is_by_analogy": true}], "energy_above_that_mixture_meV_per_atom": -9}, "notes_on_the_results": {"notes": ["Through its 6 Te, Sm shares edges with 2 Sm and 4 Mg, and corners with 2 Sm (Sm–Te–Sm 143°). Through its 4 Te, Mg shares edges with 4 Sm, and corners with 2 Mg (Mg–Te–Mg 108°). That count leaves out Cs.", "No other structure of this formula was found to lie lower.", "No moments survive from a start with parallel spins.", "The band gap is indirect, from Γ to the zone-boundary point k = (0, 1, 0). The least direct gap lies at the zone-boundary point k = (0, 1, 0). Here k is in the reciprocal axes of the conventional cell.", "In VASP's r²SCAN, the gap with spin–orbit coupling is 1.71 eV, against 1.95 eV without it. Its band edges weren't searched for again with spin–orbit coupling, so its gap with that may be too wide."], "on_the_method": {"known_error": "On compounds with a large volume per atom in our tests, it missed measured formation enthalpies by 0.06 eV per atom and volumes by 1.7% on average. Its competing phases and elements may have used any of our builds. Put on one zero, their energies agreed within 0.13 meV per atom in nine of ten, but about one magnetic run in fifty ended in another state."}}, "run_times": {"relaxation_and_ground_state": ["The learned potential PET-OMat, first guess at the structure, which DFT may not use (12 atoms): 11 s on 4 vCPUs (AMD EPYC).", "Our DFT code, r²SCAN+rVV10 single point (12 atoms, 24 k-points, spin-polarised): 48 s on 4 vCPUs (Intel Xeon).", "Our DFT code, r²SCAN+rVV10 relaxation, 2 runs (12 atoms): 9 s (96 k-points, 2 steps) and 17 s (24 k-points, 7 steps) on 16 vCPUs (Intel Xeon).", "Our DFT code, r²SCAN+rVV10 single point with band energies, 2 runs (12 atoms, 24 k-points): 10 s (bands at 25 k-points) and 21 s (bands at 48 k-points) on 16 vCPUs (Intel Xeon).", "Our DFT code, r²SCAN+rVV10 single point with band energies (12 atoms, 24 k-points, bands at 17 k-points): 21 s on 4 vCPUs (Intel Xeon)."]}}